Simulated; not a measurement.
{"formula": "Mg2PdO4", "space_group": "Cmmm", "property": "Seebeck coefficient against doping and temperature", "of": {"carriers": "electrons"}, "method": {"name": "Boltzmann equation at a constant relaxation time, on r²SCAN's bands with spin–orbit coupling", "program": "The DFT code and BoltzTraP2 26.3.1", "known_error": "In our only tests with gaps over 1 eV in r²SCAN, on three oxides and TiCoSb, whose gaps reach 2.2 eV, it fell short of all 14 measured coefficients, typically by a third."}, "notes": ["BoltzTraP2 interpolated the bands from 219 k-points that symmetry leaves distinct, and misses further points near the edges by about 1 meV.", "Each mass is that of one parabolic band with as many electrons and the same conductivity or Seebeck coefficient.", "The values without an axis are for grains of all orientations side by side.", "While one sign of carrier conducts, the coefficient depends on how the relaxation time changes with energy, and not on its length. The second set of values has scattering in proportion to the density of states, which in doped crystals missed measurements by more, nearly always falling short, and sometimes had the wrong sign.", "Doping only moves the Fermi level in the static crystal's bands, which is crude at 10²¹ per cm³. Phonon drag and polarons are left out, and whether the crystal can be so doped or so heated isn't calculated.", "The remaining notes are on the crystal's structure and ground state.", "In our tests on compounds of Rh, Ir, Pd, Pt or Au with oxygen or a halogen, the gap in r²SCAN was typically 30 to 50% narrower than HSE06's, which may itself be too wide."], "caution": "Some of these results are doubtful; see the notes after them.", "structure": {"cell": {"a": 5.951, "b": 8.487, "c": 3.001}, "sites": [["Mg", "4e", 0.25, 0.25, 0], ["Pd", "2c", 0.5, 0, 0.5], ["O", "4g", 0.2777, 0, 0], ["O", "4j", 0, 0.2635, 0.5]], "relaxed_in": "r²SCAN", "starting_structure": "a guess, made by putting other elements into another crystal's structure, and relaxing or resizing it with learned potentials"}, "values": {"net_doping_per_cm3": [1e+18, 1e+19, 1e+20, 1e+21], "seebeck_coefficient_microvolt_per_K": {"300 K": [-625, -428, -236, -85], "600 K": [-721, -523, -327, -148], "900 K": [-774, -576, -378, -189]}, "seebeck_coefficient_with_scattering_by_density_of_states_microvolt_per_K": {"300 K": [-550, -354, -175, -41], "600 K": [-653, -455, -261, -88], "900 K": [-709, -510, -314, -129]}, "seebeck_coefficient_by_axis_microvolt_per_K": {"a": {"300 K": [-625, -427, -237, -88], "600 K": [-725, -527, -331, -153], "900 K": [-778, -579, -382, -193]}, "b": {"300 K": [-618, -421, -230, -75], "600 K": [-706, -508, -312, -130], "900 K": [-756, -558, -361, -172]}, "c": {"300 K": [-630, -433, -241, -89], "600 K": [-728, -530, -334, -155], "900 K": [-782, -584, -386, -197]}}, "conductivity_over_relaxation_time_1e18_per_ohm_m_s": {"300 K": [0.028, 0.28, 2.8, 24], "600 K": [0.024, 0.24, 2.4, 21], "900 K": [0.02, 0.2, 2.0, 18]}, "conductivity_over_relaxation_time_by_axis_1e18_per_ohm_m_s": {"a": {"300 K": [0.025, 0.25, 2.4, 21], "600 K": [0.022, 0.22, 2.1, 19], "900 K": [0.018, 0.18, 1.8, 17]}, "b": {"300 K": [0.026, 0.26, 2.5, 20], "600 K": [0.021, 0.2, 2.0, 17], "900 K": [0.016, 0.16, 1.6, 14]}, "c": {"300 K": [0.034, 0.34, 3.4, 31], "600 K": [0.031, 0.31, 3.0, 28], "900 K": [0.027, 0.27, 2.6, 25]}}, "fermi_level_above_the_conduction_band_bottom_eV": {"300 K": [-0.12, -0.06, 0.01, 0.12], "600 K": [-0.3, -0.18, -0.06, 0.09], "900 K": [-0.51, -0.33, -0.15, 0.05]}, "conductivity_mass_in_electron_masses": {"300 K": [1.0, 1.0, 1.0, 1.2], "600 K": [1.2, 1.2, 1.2, 1.3], "900 K": [1.4, 1.4, 1.4, 1.5]}, "seebeck_mass_in_electron_masses": {"300 K": [2.8, 2.8, 2.8, 3.0], "600 K": [2.9, 2.9, 2.9, 3.0], "900 K": [2.9, 2.9, 2.9, 2.9]}, "highest_power_factor_over_relaxation_time_1e10_W_per_m_K2_s": {"300 K": 19, "600 K": 47, "900 K": 66}, "doping_at_that_power_factor_per_cm3": {"300 K": 4e+20, "600 K": 9e+20, "900 K": 1e+21}, "seebeck_coefficient_at_that_power_factor_microvolt_per_K": {"300 K": -136, "600 K": -153, "900 K": -189}, "gap_of_these_bands_eV": 1.99}, "ground_state": {"method": "r²SCAN", "program": "dft", "energy_above_hull_meV_per_atom": 0, "magnetic_order": "none"}, "notes_on_the_results": {"notes": ["The bands have a gap of 1.99 eV, against a gap of 1.99 eV without spin–orbit coupling.", "Within 0.3 eV of their bottom, the conduction bands have minima at the zone-boundary point k = (0, 1, 0) (one valley) and at a point near k = (0.49, 0.01, 0.28) (4 valleys, 0.01 eV higher). Here k is in the reciprocal axes of the conventional cell. Valleys with a barrier of under 15 meV between them count as one.", "The highest power factor is sought among the dopings of 10¹⁷ to 10²¹ per cm³ that give the coefficient the carriers' own sign, and leave the Fermi level within 0.5 eV of the gap. At 900 K it is still rising at one of those limits."]}, "run_times": {"this_property": ["r²SCAN+SOC single point with band energies, 2 runs (7 atoms, 120 k-points): 7 s (bands at 100 k-points) and 11 s (bands at 142 k-points) on 16 vCPUs (AMD EPYC).", "r²SCAN+SOC single point with band energies (7 atoms, 120 k-points, bands at 13 k-points): 8 s on 4 vCPUs (AMD EPYC).", "BoltzTraP2, band interpolation and Boltzmann transport (7 atoms, 7 bands, 219 irreducible k-points): 7 s on 4 vCPUs (Intel Xeon).", "BoltzTraP2, band interpolation and search for valleys (7 atoms, 7 bands, 219 irreducible k-points): 3 s on 4 vCPUs (Intel Xeon).", "Together these used 6.0 vCPU-minutes."]}}